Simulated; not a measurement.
{"formula": "K2Ag(CO3)2", "space_group": "C2/m", "property": "band gap", "method": {"name": "HSE06, without phonons or spin–orbit coupling", "program": "dft", "known_error": "We have no test on such magnets, and in our tests on 44 magnetic insulators of 3d metals HSE06 missed the measured gap by 0.7 eV on average."}, "notes": ["Whether the gap is direct is judged in the zone of the magnetic cell, which is twice as large as the crystal's primitive cell and folds its bands.", "The remaining notes are on the crystal's structure and ground state.", "r²SCAN can choose the wrong magnetic order, or give one to a crystal that really has none."], "structure": {"cell": {"a": 10.773, "b": 5.101, "c": 6.293, "beta": 114.6}, "sites": [["K", "4i", 0.1909, 0, 0.6905], ["Ag", "2a", 0, 0, 0], ["C", "4i", 0.4885, 0, 0.2296], ["O", "4i", 0.3611, 0, 0.1489], ["O", "8j", 0.061, 0.2846, 0.2764]], "relaxed_in": "r²SCAN", "starting_structure": "a calculated one from the Alexandria database"}, "values": {"band_gap_eV": 1.86, "gap_type": "indirect, but nearly direct", "least_direct_gap_eV": 1.88, "sizes_of_the_largest_moments_within_atomic_spheres_μB": {"Ag": 0.44}}, "ground_state": {"method": "r²SCAN", "program": "dft", "energy_above_hull_meV_per_atom": 0, "band_gap_eV": 0.46, "magnetic_order": "antiferromagnetic"}, "run_times": {"this_property": ["HSE06 single point with band energies (22 atoms, 24 k-points, bands at 9 k-points, spin-polarised): 54 s on 16 vCPUs (Intel Xeon)."]}}